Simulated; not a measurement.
{"formula": "MnTi(PO4)2", "space_group": "R3", "property": "relaxed structure and formation energy", "method": {"name": "r²SCAN+U (U = 1.7 eV on Mn and 1.4 eV on Ti)", "program": "dft", "known_error": "On oxides and halides with a U in our tests, it missed measured formation enthalpies by 0.03 eV per atom and volumes by 1% on average. Its competing phases and elements may have used any of our builds. Put on one zero, their energies agreed within 0.13 meV per atom in nine of ten, but about one magnetic run in fifty ended in another state."}, "notes": ["A learned potential took the relaxation's first steps, and DFT finished it. No distortion of lower symmetry was looked for, except any that an order of spins or orbitals brings, so the crystal may be unstable against one.", "The hull is built from a list of measured and predicted phases of these elements, in the same method. Most of those were relaxed by a learned potential and then loosely by DFT, which in a few left the potential's cell as it was.", "The energies of the metals with a U, and of O₂, F₂ and Cl₂, each have a shift that is fitted to measured formation enthalpies.", "A label such as Mn1 counts that element's sites, in the structure's order.", "The formation energy is relative to Mn's fitted energy, Ti's fitted energy, black P (measured enthalpies usually start from red P or else from white P, which lies higher) and O₂'s fitted energy.", "The relaxed crystal is itself among the listed phases, one from the Materials Project.", "In our tests on oxides of divalent Mn or Ni, the gap in r²SCAN with a U was mostly too narrow, by up to 1.8 eV.", "r²SCAN+U can choose the wrong magnetic order, or give one to a crystal that really has none."], "caution": "Some of these results are doubtful; see the notes after them.", "structure": {"cell": {"a": 8.612, "c": 20.984}, "sites": [["Mn", "3a", 0, 0, 0], ["Mn", "3a", 0, 0, 0.142], ["Mn", "3a", 0, 0, 0.498], ["Ti", "3a", 0, 0, 0.349], ["Ti", "3a", 0, 0, 0.6437], ["Ti", "3a", 0, 0, 0.8526], ["P", "9b", 0.0351, 0.3673, 0.9118], ["P", "9b", 0.0454, 0.6735, 0.413], ["O", "9b", 0.0124, 0.2201, 0.1837], ["O", "9b", 0.0262, 0.1838, 0.919], ["O", "9b", 0.0192, 0.8382, 0.4186], ["O", "9b", 0.1458, 0.4789, 0.9704], ["O", "9b", 0.1456, 0.6717, 0.4739], ["O", "9b", 0.1691, 0.7027, 0.3562], ["O", "9b", 0.1638, 0.7, 0.7352], ["O", "9b", 0.1571, 0.4946, 0.2472]], "relaxed_in": "r²SCAN+U (U = 1.7 eV on Mn and 1.4 eV on Ti)", "before_relaxation": {"source": "a calculated one from the Materials Project", "space_group": "R3", "cell": {"a": 8.697, "c": 21.242}, "sites": [["Mn", "3a", 0, 0, 0], ["Mn", "3a", 0, 0, 0.1428], ["Mn", "3a", 0, 0, 0.4978], ["Ti", "3a", 0, 0, 0.3496], ["Ti", "3a", 0, 0, 0.6433], ["Ti", "3a", 0, 0, 0.8524], ["P", "9b", 0.0362, 0.3683, 0.913], ["P", "9b", 0.0433, 0.6711, 0.4131], ["O", "9b", 0.0034, 0.211, 0.186], ["O", "9b", 0.0161, 0.1801, 0.9199], ["O", "9b", 0.0273, 0.8416, 0.4188], ["O", "9b", 0.1462, 0.4765, 0.9723], ["O", "9b", 0.1457, 0.6681, 0.4732], ["O", "9b", 0.1583, 0.6863, 0.3553], ["O", "9b", 0.161, 0.69, 0.7374], ["O", "9b", 0.1648, 0.4886, 0.2466]]}}, "values": {"formation_energy_eV_per_atom": -2.686, "energy_above_hull_meV_per_atom": 14, "band_gap_eV": 1.26, "gap_is_direct": false, "least_direct_gap_eV": 1.28, "density_g_per_cm3": 3.25, "volume_Å3_per_atom": 12.48, "magnetic_order": "ferrimagnetic", "kind_of_order_is_decided_in_this_method": false, "net_moment_μB_per_formula_unit": 1.67, "dimensions_of_bonding": 3, "is_polar": true, "nearest_neighbours_Å": {"P–O": 1.49, "Ti–O": 1.86, "Mn–O": 2.04}, "neighbours": {"Mn1": "6 O (3 at 2.17 and 3 at 2.26 Å)", "Mn2": "6 O (3 at 2.04 and 3 at 2.24 Å) [MnO₆ octahedron, angles 78 to 103°]", "Mn3": "6 O (3 at 2.23 and 3 at 2.29 Å)", "Ti1 and Ti3": "6 O at 1.87 to 2.08 Å [TiO₆ octahedron, uneven bonds, angles 76 to 97°]", "Ti2": "6 O (3 at 1.86 and 3 at 2.00 Å) [TiO₆ octahedron, angles 81 to 96°]", "P1 and P2": "4 O at 1.49 to 1.56 Å", "O1": "1 P at 1.49 Å and 1 Mn at 2.04 Å (P–O–Mn 144°)", "O2, O3 and O8": "1 P at 1.55 Å, 1 Ti at 2.00 to 2.08 Å and 1 Mn at 2.23 to 2.29 Å", "O4, O5 and O6": "1 P at 1.53 to 1.56 Å and 1 Ti at 1.86 to 1.90 Å (P–O–Ti 154 to 158°)", "O7": "1 P at 1.51 Å and 2 Mn at 2.17 and 2.24 Å"}, "shortest_distances_of_other_pairs_Å": {"Mn–Mn": 2.98, "Mn–Ti": 3.06}, "lowest_mixture_of_other_formulas": [{"formula": "MnTi4(PO4)6", "space_group": "R-3", "share_of_atoms": 0.583, "formation_energy_eV_per_atom": -2.8, "structure_is_from": "the Materials Project"}, {"formula": "Mn2P2O7", "space_group": "C2/m", "share_of_atoms": 0.367, "formation_energy_eV_per_atom": -2.459}, {"formula": "TiO2", "space_group": "I4_1/amd", "share_of_atoms": 0.05, "formation_energy_eV_per_atom": -3.301, "structure_is_from": "the Materials Project"}], "energy_above_that_mixture_meV_per_atom": 14}, "notes_on_the_results": {"notes": ["Through its 6 O, Mn1 shares faces with 1 Mn and 1 Ti, and corners with 6 P. Through its 6 O, Mn2 shares a face with 1 Mn, and corners with 6 P. Through its 6 O, Mn3 shares faces with 2 Ti, and corners with 6 P. Through its 6 O, each Ti shares a face with 1 Mn, and corners with 6 P. Through its 4 O, each P shares corners with 3 Mn and 3 Ti.", "The TiO₂ in the mixture lies 8 meV per atom below its usual form, which is in space group P4_2/mnm (COD 9001681).", "Another structure of this formula, one from the Materials Project in space group P2_1/m, lies 15 meV per atom above the crystal.", "The magnetic order is undecided, since the lowest states are too close to rank with confidence.", "Occupations of the d shells' natural orbitals, out of 1 for each spin, with U = 1.7 eV on Mn and 1.4 eV on Ti: Mn1, majority 1.00 × 2, 0.99 × 3 and minority 0.07 × 2, 0.02 × 3; Mn2, majority 1.00 × 2, 0.99 × 3 and minority 0.08 × 2, 0.03 × 2, 0.02; Mn3, majority 1.00 × 2, 0.99 × 3 and minority 0.07 × 2, 0.02, 0.01 × 2; Ti1, 0.26 × 2, 0.18 × 2, 0.15 in both spins. Other sites are left out.", "The band gap is indirect, from the zone-boundary point k = (0.5, 0, 0.5) to Γ. Both edges of the gap belong to the minority spin. The least direct gap within one spin lies at the zone-boundary point k = (0.5, 0, 0.5). Here k is in the reciprocal axes of the conventional cell."]}, "run_times": {"relaxation_and_ground_state": ["The learned potential PET-OMat, first guess at the structure, which DFT may not use (36 atoms): 11 s on 4 vCPUs (Intel Xeon).", "r²SCAN+U single point, 22 runs (spin-polarised): from 13 s (36 atoms, 3×3×3 k-mesh, light settings) to 2.9 min (72 atoms, 64 k-points) on 16 vCPUs (AMD EPYC), summing to 16 min.", "r²SCAN+U relaxation (36 atoms, 3×3×3 k-mesh, spin-polarised, 7 steps): 33 s on 16 vCPUs (AMD EPYC).", "r²SCAN+U single point with band energies, 2 runs (36 atoms, 128 k-points, spin-polarised): 76 s (bands at 37 k-points) and 1.8 min (bands at 43 k-points) on 16 vCPUs (AMD EPYC).", "Together these used 5.2 vCPU-hours."]}}